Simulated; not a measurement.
{"formula": "Hf6P2N", "space_group": "C2/m", "property": "relaxed structure and formation energy", "method": {"name": "r²SCAN", "program": "dft", "known_error": "On compounds other than oxides and halides in our tests, it missed measured formation enthalpies by 0.06 eV per atom and volumes by 1.6% on average. Its competing phases and elements may have used any of our builds. Put on one zero, their energies agreed within 0.13 meV per atom in nine of ten, but about one magnetic run in fifty ended in another state."}, "notes": ["A learned potential took the relaxation's first steps, and DFT finished it. No distortion of lower symmetry was looked for, except any that an order of spins or orbitals brings, so the crystal may be unstable against one.", "The values with spin–orbit coupling rest on a further run, with no atom moved. All the others leave it out.", "The hull is built from a list of measured and predicted phases of these elements, in the same method. Most of those were relaxed by a learned potential and then loosely by DFT, which in a few left the potential's cell as it was.", "In our tests the cohesive energies of 22 transition metals missed by 0.4 eV per atom on average, and a compound carries its elements' errors in proportion.", "The states at the Fermi level are averaged over about 0.1 eV.", "A label such as Hf1 counts that element's sites, in the structure's order.", "The formation energy is relative to hcp Hf, black P (measured enthalpies usually start from red P or else from white P, which lies higher) and N₂ molecules.", "Our list of phases has no other structure of this formula, so none was compared."], "values": {"formation_energy_eV_per_atom": -1.178, "energy_above_hull_meV_per_atom": 19, "cohesive_energy_eV_per_atom": 6.7, "band_gap_eV": 0.0, "states_at_fermi_level_per_eV_per_atom": 0.43, "unenhanced_sommerfeld_coefficient_mJ_per_K2_per_mol_of_atoms": 1.01, "density_g_per_cm3": 12.45, "volume_Å3_per_atom": 17.0, "magnetic_order": "none", "formation_energy_with_spin_orbit_eV_per_atom": -1.181, "band_gap_with_spin_orbit_eV": 0.0, "states_at_fermi_level_with_spin_orbit_per_eV_per_atom": 0.43, "dimensions_of_bonding": 3, "is_polar": false, "nearest_neighbours_Å": {"Hf–N": 2.21, "Hf–P": 2.64}, "neighbours": {"Hf1": "1 N at 2.21 Å, 3 P (2 at 2.66 and 1 at 3.34 Å) and 12 Hf at 3.14 to 3.66 Å", "Hf2": "3 P (2 at 2.64 and 1 at 2.79 Å) and 11 Hf at 3.05 to 3.61 Å", "Hf3": "2 N at 2.28 Å (97° apart), 3 P (2 at 2.67 and 1 at 2.80 Å) and 11 Hf at 3.01 to 3.66 Å", "P": "9 Hf (8 at 2.64 to 2.80 and 1 at 3.34 Å)", "N": "6 Hf (2 at 2.21 and 4 at 2.28 Å) [NHf₆ octahedron, angles 83 to 97°]"}, "lowest_mixture_of_other_formulas": [{"formula": "Hf3PN", "space_group": "Cmcm", "share_of_atoms": 0.556, "formation_energy_eV_per_atom": -1.467, "structure_is_from": "Alexandria"}, {"formula": "Hf3P", "space_group": "P4_2/n", "share_of_atoms": 0.444, "formation_energy_eV_per_atom": -0.86, "structure_is_from": "the Materials Project"}], "energy_above_that_mixture_meV_per_atom": 19}, "structure": {"cell": {"a": 10.76, "b": 3.425, "c": 8.306, "beta": 91.04}, "sites": [["Hf", "4i", 0.0604, 0, 0.7465], ["Hf", "4i", 0.3595, 0, 0.5573], ["Hf", "4i", 0.3647, 0, 0.9503], ["P", "4i", 0.2501, 0, 0.2497], ["N", "2a", 0, 0, 0]], "relaxed_in": "r²SCAN", "before_relaxation": {"source": "a calculated one, made by putting other elements into a structure from the Materials Project or the Crystallography Open Database and relaxing it with the learned potential PET-OMat", "space_group": "C2/m", "cell": {"a": 10.759, "b": 3.456, "c": 8.304, "beta": 90.39}, "sites": [["Hf", "4i", 0.0623, 0, 0.747], ["Hf", "4i", 0.3605, 0, 0.5549], ["Hf", "4i", 0.3649, 0, 0.9488], ["P", "4i", 0.2499, 0, 0.2487], ["N", "2a", 0, 0, 0]]}}, "notes_on_the_results": {"notes": ["Through its 3 P and 1 N, Hf1 shares edges with 6 Hf, and corners with 17 Hf (Hf–P/N–Hf 62 to 180°). Through its 3 P, Hf2 shares edges with 4 Hf, and corners with 16 Hf (Hf–P–Hf 62 to 140°). Through its 3 P and 2 N, Hf3 shares edges with 11 Hf, and corners with 12 Hf (Hf–N/P–Hf 118 to 180°).", "The relaxed crystal is itself among the listed phases, one from Alexandria.", "No lower state came from starting with parallel or opposed spins."]}, "run_times": {"relaxation_and_ground_state": ["r²SCAN single point, 4 runs (9 atoms): from 14 s (240 k-points, light settings) to 19 s (81 k-points, spin-polarised) on 4 vCPUs (AMD EPYC), summing to 65 s.", "r²SCAN single point, 9 runs: from 10 s (9 atoms, 240 k-points, spin-polarised, light settings) to 30 s (18 atoms, 120 k-points, spin-polarised, light settings) on 16 vCPUs (AMD EPYC), summing to 2.8 min.", "r²SCAN relaxation (9 atoms, 288 k-points, 7 steps): 18 s on 16 vCPUs (AMD EPYC).", "r²SCAN single point with band energies (9 atoms, 288 k-points, bands at 389 k-points): 21 s on 16 vCPUs (AMD EPYC).", "r²SCAN single point with density of states (9 atoms, 144 k-points, 1,152-point k-mesh for the density of states): 13 s on 16 vCPUs (AMD EPYC).", "r²SCAN+SOC single point with density of states (9 atoms, 144 k-points, 1,152-point k-mesh for the density of states): 52 s on 16 vCPUs (AMD EPYC).", "Together these used 76 vCPU-minutes."]}}